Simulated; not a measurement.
{"reaction": "SiMe3(OEt) → SiHMe3 + MeCHO", "what": "β-Hydride elimination from OEt in ethoxytrimethylsilane, in the gas", "ligands": {"Me": "methyl", "OEt": "ethoxo"}, "about": "Each species is calculated as one uncharged molecule in vacuum, in its lowest form found, whatever its form in a real solid, liquid or vapour. Molecules are chosen to fill series, and some have never been made.", "series": ["β-Hydride elimination from OEt in MMe3(OEt), in the gas", "β-Hydride elimination from X in SiMe3X, in the gas", "β-Hydride elimination from OEt in Si(OEt)Z3, in the gas"], "method": {"program": "The DFT code, in Gaussian basis sets, with all electrons and scalar relativity (X2C).", "structures": "Shapes, conformers and spins were searched with the learned potential OrbMol-v2. The lowest few of each spin were then relaxed in PBE0-D3(BJ), which also gave the harmonic vibrations. That used x2c-TZVPPall on C and H, and the energies' basis on other atoms.", "energies": "Single points on those structures, each with a search for lower electronic states, in x2c-TZVPPall (quadruple zeta from K on) with added diffuse functions, and with no counterpoise correction. Open shells are unrestricted, and so is a singlet where that lowers it. Each species has the spin that is lowest in ωB97M-V, which is the main method. ωB97M(2) is a double hybrid.", "CCSD(T)": "On restricted Hartree–Fock orbitals, in x2c-TZVPPall, plus MP2's change on going to x2c-QZVPPall with added diffuse functions. Hf to Hg instead have cc-pwCVTZ-PP and cc-pwCVQZ-PP, with core potentials. The valence is correlated, with any shells just under it, and the rest is frozen. It isn't extrapolated to a complete basis.", "thermal_terms": "An ideal gas at 1 bar, of rigid rotors with PBE0-D3(BJ)'s unscaled harmonic vibrations. The entropy of modes under about 100 cm⁻¹ is damped by Grimme's formula. Only one conformer counts, so entropies and free energies of floppy molecules are rough. All the methods share these terms, and the spin–orbit shift.", "charges_and_bond_orders": "Intrinsic charges and spin populations come from the DFT code's own form of intrinsic atomic orbitals, and bond orders are Wiberg–Mayer indices in similar orbitals.", "spin_orbit_coupling": "Only degenerate radicals' first-order lowering is counted, from their PBE0 orbitals, or for a free atom from the DFT code's built-in PBE atom."}, "check_against_measurements": "This kind of step is unchecked, as the check had no such case. On 16 measured enthalpies of reductive elimination (of H2, CH4, SiH4 or a halogen, mostly from groups 13 and 14), ωB97M-V is off by a mean of 11 kJ/mol (3.7%), and passes the marks that were set beforehand.", "check_of_the_search": "Of 139 random reactions that were searched again, with 2.5 times the effort and other random starts, 0 of 263 species and 2 of 32 saddles came out over 4 kJ/mol lower. The largest fall in a barrier was 41 kJ/mol (13%). The reaction enthalpies moved by a mean of 0.1 kJ/mol (0.04%). That leaves out 1 whose repeat hadn't ended.", "products_less_reactants": {"enthalpy_at_298_K_kJ_per_mol": {"ωB97M-V": 168.2, "PBE0-D3(BJ)": 168.8, "r²SCAN-D4": 168.1, "ωB97M(2)": 166.1, "CCSD(T)": 168.6}, "agreement": "The 5 values agree on its sign. They span 3 kJ/mol, or 2% of ωB97M-V's.", "its_parts_kJ_per_mol": {"ωB97M-V electronic energy": 185.8, "spin–orbit shift": 0.0, "PBE0-D3(BJ) zero-point energy": -18.9, "heating to 298 K": 1.4}, "PBE0-D3(BJ)_entropy_at_298_K_J_per_mol_K": 162, "ωB97M-V_Gibbs_energy_at_1_bar_kJ_per_mol": {"298 K": 120, "500 K": 85, "700 K": 50}, "D3(BJ)_dispersion's_part_of_PBE0's_value_kJ_per_mol": 10.5}, "barrier": {"path": "One step, in the reactant's spin, in which a hydrogen moves from the ligand's β carbon to the centre, through a four-membered ring. No other mechanism was searched, and one may be faster.", "search": "It's the lowest found in 16 tries with the learned potential OrbMol-v2, refined in PBE0-D3(BJ). Only the potential's own saddle, which lies close by, was followed downhill to both sides.", "check_against_measurements": "This reaction counts as unchecked, as the check had too few cases like it. A check on 9 measured activation energies (of β-hydride elimination from alkyls of B, Al and Ga, and of the decay of SiH4, Si2H6 and GeH4) missed its marks, as only 5 gave a saddle in PBE0. With ωB97M-V added for such saddles, 9 of the same cases give one, and ωB97M-V is off by a mean of 10 kJ/mol (6.3%), and most on Si2H6, whose saddle lies under its products. Its changes between like molecules are 83% off, and too few are clear for a verdict.", "from_the_separate_reactants_to_the_saddle_without_tunnelling": {"enthalpy_at_298_K_kJ_per_mol": {"ωB97M-V": 298.0, "PBE0-D3(BJ)": 286.7, "r²SCAN-D4": 281.8, "ωB97M(2)": 301.4, "CCSD(T)": 304.9}, "agreement": "The 5 values agree on its sign. They span 23 kJ/mol, or 8% of ωB97M-V's.", "its_parts_kJ_per_mol": {"ωB97M-V electronic energy": 312.7, "spin–orbit shift": 0.0, "PBE0-D3(BJ) zero-point energy": -13.1, "heating to 298 K": -1.6}, "PBE0-D3(BJ)_entropy_at_298_K_J_per_mol_K": -9, "ωB97M-V_Gibbs_energy_at_1_bar_kJ_per_mol": {"298 K": 301, "500 K": 301, "700 K": 302}, "D3(BJ)_dispersion's_part_of_PBE0's_value_kJ_per_mol": -3.0}, "saddle_in_PBE0-D3(BJ)": {"imaginary_wavenumber_cm⁻¹": 492, "breaking": [{"bond": "C–H", "length_Å": 1.398, "order": 0.41}, {"bond": "Si–O", "length_Å": 2.206, "order": 0.17}], "forming": [{"bond": "Si–H", "length_Å": 1.622, "order": 0.4}], "moving_hydrogen's_intrinsic_charge_e": -0.06, "centre's_intrinsic_charge_e": 1.28, "atoms_Å": "Si 0.000 0.000 0.000; C 0.892 -0.969 -1.313; H 1.379 -0.293 -2.019; H 1.623 -1.643 -0.870; H 0.179 -1.579 -1.872; C 0.790 0.487 1.610; H 1.289 1.453 1.494; H 1.498 -0.265 1.948; H 0.028 0.599 2.384; C -0.500 1.627 -0.839; H -1.066 1.452 -1.757; H -1.104 2.257 -0.181; H 0.398 2.193 -1.108; C -2.497 -1.525 1.799; C -1.479 -1.673 0.695; O -0.264 -1.956 0.985; H -2.677 -2.527 2.198; H -2.102 -0.909 2.606; H -3.443 -1.116 1.438; H -1.917 -2.115 -0.224; H -1.567 -0.375 0.183"}}, "rates": {"method": "Transition-state theory for this one path, with no tunnelling or recrossing. It's capped where the step or its reverse would outrun the collisions of hard spheres 5 Å across. It's the forward rate alone, in the high-pressure limit, so a small molecule at a reactor's pressure can be far slower, and a surface far faster. The rates aren't checked against measurements, and an error of 10 kJ/mol changes one 8-fold at 300 °C. The methods share their entropies, whose error can be tenfold too, and isn't in the spread.", "200 °C": {"log10_of_the_rate_per_s": {"ωB97M-V": -20.3, "PBE0-D3(BJ)": -19.0, "r²SCAN-D4": -18.5, "ωB97M(2)": -20.6, "CCSD(T)": -21.0}, "spread_across_methods_in_powers_of_ten": 2.6, "in_ωB97M-V": {"set_by": "the saddle", "ΔH_kJ_per_mol": 297, "log10_of_the_prefactor_of_exp(−ΔH/RT)_per_s": 12.6}}, "300 °C": {"log10_of_the_rate_per_s": {"ωB97M-V": -14.4, "PBE0-D3(BJ)": -13.4, "r²SCAN-D4": -12.9, "ωB97M(2)": -14.7, "CCSD(T)": -15.0}, "spread_across_methods_in_powers_of_ten": 2.1, "in_ωB97M-V": {"set_by": "the saddle", "ΔH_kJ_per_mol": 297, "log10_of_the_prefactor_of_exp(−ΔH/RT)_per_s": 12.7}}, "400 °C": {"log10_of_the_rate_per_s": {"ωB97M-V": -10.3, "PBE0-D3(BJ)": -9.4, "r²SCAN-D4": -9.0, "ωB97M(2)": -10.6, "CCSD(T)": -10.8}, "spread_across_methods_in_powers_of_ten": 1.8, "in_ωB97M-V": {"set_by": "the saddle", "ΔH_kJ_per_mol": 297, "log10_of_the_prefactor_of_exp(−ΔH/RT)_per_s": 12.7}}}, "species": [{"species": "SiMe3(OEt)", "name": "ethoxytrimethylsilane", "formula": "C5H14OSi", "spin": "singlet", "starts_relaxed": {"by the learned potential": 32, "by DFT, until clearly higher": 3}, "in_PBE0-D3(BJ)": {"bonds_to_the_centre": [{"ligand": "Me", "count": 3, "distances_Å": {"Si–C": 1.87}, "bond_order": 0.85, "relaxed_force_constant_N_per_m": 284, "ligand's_intrinsic_charge_e": -0.32}, {"ligand": "OEt", "count": 1, "distances_Å": {"Si–O": 1.655}, "bond_order": 0.77, "relaxed_force_constant_N_per_m": 434, "ligand's_intrinsic_charge_e": -0.46}], "angles_degrees": {"C–Si–C": [109, 111], "C–Si–O": [105, 110]}, "centre's_charge_e": {"intrinsic": 1.39, "Bader": 2.97}, "dipole_moment_D": 0.94, "highest_filled_level_eV": -7.56, "orbital_gap_eV": 7.32, "zero_point_energy_kJ_per_mol": 476.3, "entropy_at_298_K_J_per_mol_K": 431, "strongest_harmonic_infrared_bands_[cm⁻¹,km/mol]": [[859, 210], [876, 125], [977, 99], [1157, 278], [1274, 131]], "atoms_Å": "Si 0.000 0.000 0.000; C 1.432 -0.939 -0.753; H 2.296 -0.283 -0.886; H 1.747 -1.771 -0.119; H 1.164 -1.343 -1.732; C 0.494 0.634 1.689; H 1.338 1.324 1.610; H 0.799 -0.179 2.352; H -0.332 1.166 2.165; C -0.539 1.396 -1.106; H -0.844 1.019 -2.084; H -1.387 1.929 -0.671; H 0.272 2.113 -1.256; C -2.707 -2.814 0.778; C -1.345 -2.174 0.883; O -1.324 -0.986 0.127; H -3.476 -2.138 1.154; H -2.939 -3.048 -0.262; H -2.743 -3.738 1.358; H -1.114 -1.959 1.935; H -0.577 -2.869 0.519"}}, {"species": "SiHMe3", "name": "trimethylsilane", "formula": "C3H10Si", "spin": "singlet", "starts_relaxed": {"by the learned potential": 16, "by DFT, until clearly higher": 1}, "in_PBE0-D3(BJ)": {"bonds_to_the_centre": [{"ligand": "H", "count": 1, "distances_Å": {"Si–H": 1.493}, "bond_order": 0.92, "relaxed_force_constant_N_per_m": 271, "ligand's_intrinsic_charge_e": -0.16}, {"ligand": "Me", "count": 3, "distances_Å": {"Si–C": 1.873}, "bond_order": 0.91, "relaxed_force_constant_N_per_m": 285, "ligand's_intrinsic_charge_e": -0.29}], "angles_degrees": {"C–Si–C": [110], "C–Si–H": [109]}, "centre's_charge_e": {"intrinsic": 1.03, "Bader": 2.81}, "dipole_moment_D": 0.59, "highest_filled_level_eV": -8.54, "orbital_gap_eV": 8.36, "zero_point_energy_kJ_per_mol": 311.5, "entropy_at_298_K_J_per_mol_K": 331, "strongest_harmonic_infrared_bands_[cm⁻¹,km/mol]": [[868, 61], [911, 317], [1273, 77], [2176, 158], [3130, 58]], "atoms_Å": "Si 0.000 0.000 0.000; H -1.474 -0.203 0.126; C 0.868 -1.176 1.171; H 0.572 -0.993 2.206; H 1.953 -1.056 1.107; H 0.632 -2.216 0.934; C 0.400 1.775 0.447; H 0.096 2.003 1.471; H -0.112 2.474 -0.218; H 1.474 1.962 0.366; C 0.504 -0.354 -1.769; H -0.006 0.313 -2.466; H 1.581 -0.216 -1.899; H 0.263 -1.381 -2.051"}}, {"species": "MeCHO", "name": "acetaldehyde", "formula": "C2H4O", "smiles": "CC=O", "spin": "singlet"}], "run_times": ["search over shapes, conformers and spins, with the learned potential OrbMol-v2, 3 runs (7 to 21 atoms): 18 to 142 s each on 4 vCPUs (AMD EPYC).", "PBE0-D3(BJ) relaxations and vibrations, in the DFT code (21 atoms): 62 s on 8 vCPUs (AMD EPYC).", "single points in four functionals, with PBE0's charges and bond orders, in the DFT code, 2 runs (21 atoms): 52 to 72 s each on 8 vCPUs (AMD EPYC).", "PBE0-D3(BJ) relaxations and vibrations, in the DFT code, 2 runs (7 to 14 atoms): 23 s each on 4 vCPUs (AMD EPYC).", "single points in four functionals, with PBE0's charges and bond orders, in the DFT code, 2 runs (7 to 14 atoms): 18 to 48 s each on 4 vCPUs (AMD EPYC).", "CCSD(T) in a triple-zeta basis, and MP2 in a quadruple-zeta one, in the DFT code, 3 runs (14 to 21 atoms): 14 to 198 s each on 16 vCPUs (AMD EPYC).", "CCSD(T) in a triple-zeta basis, and MP2 in a quadruple-zeta one, in the DFT code (7 atoms): 10 s on 4 vCPUs (AMD EPYC).", "search for the saddle point, with the learned potential OrbMol-v2 (21 atoms): 248 s on 4 vCPUs (AMD EPYC).", "PBE0-D3(BJ) saddle search and vibrations, in the DFT code (21 atoms): 54 s on 8 vCPUs (AMD EPYC)."]}